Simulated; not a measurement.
{"formula": "InGaSnO5", "space_group": "P2/m", "property": "quasiparticle band gap", "method": {"name": "G₀W₀ from r²SCAN, without phonons or spin–orbit coupling, but for the values that name the coupling", "program": "dft", "known_error": "In our tests on 25 oxides such as SnO₂, CaO and LaAlO₃, G₀W₀ from r²SCAN missed 12 measured band gaps by 0.4 eV on average, either way, and lay 0.3 above 13 edges of absorption."}, "notes": ["For the gap with spin–orbit coupling, each band edge is moved as the coupling moves it in r²SCAN.", "Excitons absorb light below this gap: by some tens of meV in a covalent semiconductor, by up to several tenths of an eV in an oxide, and by 1 to 4 eV where molecular ions or separate groups, such as NO₂⁻ or VO₄³⁻, hold them.", "The DFT code gives the quasiparticle levels, and our own scripts extrapolate them in plane waves and k-points and interpolate them onto a denser mesh of k-points.", "Coordinates of k are in the reciprocal axes of the conventional cell."], "caution": "Some of these results are doubtful; see the notes after them.", "structure": {"cell": {"a": 10.911, "b": 3.216, "c": 11.845, "beta": 99.16}, "sites": [["In", "2m", 0.3819, 0, 0.3299], ["In", "2n", 0.3031, 0.5, 0.0766], ["Ga", "2m", 0.4008, 0, 0.8483], ["Ga", "2n", 0.0853, 0.5, 0.2645], ["Sn", "1a", 0, 0, 0], ["Sn", "1c", 0, 0, 0.5], ["Sn", "2n", 0.3095, 0.5, 0.5926], ["O", "2m", 0.0482, 0, 0.334], ["O", "2m", 0.1852, 0, 0.0271], ["O", "2m", 0.3012, 0, 0.706], ["O", "2m", 0.3091, 0, 0.4845], ["O", "2m", 0.4273, 0, 0.1503], ["O", "2n", 0.0035, 0.5, 0.1156], ["O", "2n", 0.1156, 0.5, 0.548], ["O", "2n", 0.2538, 0.5, 0.2567], ["O", "2n", 0.3721, 0.5, 0.9164], ["O", "2n", 0.4953, 0.5, 0.636]], "relaxed_in": "r²SCAN", "starting_structure": "a calculated one from the Materials Project"}, "values": {"band_gap_eV": 3.81, "gap_type": "indirect, but nearly direct", "valence_top_at": "zone-boundary point k = (0, 0, 0.5)", "conduction_bottom_at": "Γ", "least_direct_gap_eV": 3.82, "least_direct_gap_at": "Γ", "numerical_error_eV": 0.07, "quasiparticle_weight_at_valence_top": 0.77, "quasiparticle_weight_at_conduction_bottom": 0.84, "gap_between_the_same_states_in_r²SCAN_eV": 2.22, "gap_between_the_same_states_with_bare_exchange_eV": 11.7, "band_gap_with_spin_orbit_eV": 3.81, "least_direct_gap_with_spin_orbit_eV": 3.82}, "ground_state": {"method": "r²SCAN", "program": "dft", "energy_above_hull_meV_per_atom": 15, "band_gap_eV": 2.21, "band_gap_with_spin_orbit_eV": 2.21, "magnetic_order": "none"}, "notes_on_the_results": {"notes": ["At their nearest, the two edges' k-points lie 0.27 Å⁻¹ apart.", "Other k-points, in another valley or along a flat band, lie so near an edge in energy that whether the gap is direct is too close to tell. Taken at face value, the valence band is 0.01 eV lower at Γ than at the zone-boundary point k = (0, 0, 0.5).", "In r²SCAN the valence-band top is at Γ, where G₀W₀'s band is too near its own top to tell which is higher.", "On 18 k-points, with the screening and the empty bands cut off at 100 eV, G₀W₀'s gap is an unconverged 3.44 eV. Extrapolating the mesh, from 6 and 18 points, changes that by +0.01 eV. Extrapolating the basis, by runs with harder PAW files and cutoffs of up to 260 eV on a coarser mesh, and by a remainder that is fitted to higher cutoffs in small cells, changes it by +0.36 eV. An edge lies between the mesh's points, where the correction is interpolated. The numerical error is about ±0.07 eV, mostly from the basis.", "Spin–orbit coupling changes r²SCAN's gap by under 0.02 eV."]}, "run_times": {"this_property": ["G₀W₀@r²SCAN quasiparticle energies with their ground state, 3 runs (32 atoms): from 30 s (6 k-points, 1,072 bands, 100 eV screening cutoff) to 74 s (3 k-points, 2,163 bands, 165 eV screening cutoff) on 16 vCPUs (Intel Xeon), summing to 2.3 min.", "G₀W₀@r²SCAN quasiparticle energies with their ground state, 2 runs (32 atoms): 23 s (18 k-points, 1,072 bands, 100 eV screening cutoff) and 64 s (3 k-points, 4,095 bands, 260 eV screening cutoff) on 60 vCPUs (AMD EPYC).", "G₀W₀@r²SCAN quasiparticle energies with their ground state (32 atoms, 3 k-points, 1,072 bands, 100 eV screening cutoff): 50 s on 4 vCPUs (Intel Xeon).", "r²SCAN single point with band energies, 2 runs (32 atoms, 24 k-points): 16 s (bands at 1 k-point) and 19 s (bands at 7 k-points) on 4 vCPUs (Intel Xeon).", "r²SCAN+SOC single point with band energies (32 atoms, 24 k-points, with a search for the band edges over many further k-points): 63 s on 16 vCPUs (Intel Xeon).", "Together these used 2.4 vCPU-hours."]}}